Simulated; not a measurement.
{"formula": "GdPdTl", "space_group": "P-62m", "property": "orbital make-up of the electronic states", "method": {"name": "r²SCAN, with Löwdin's projections of the states", "program": "our DFT code", "known_error": "In our tests on 61 crystals, our DFT code and VASP agreed within 0.05 eV on a centre and 1 point on a share nine times in ten, but another choice of orbitals often changes a share by 10 to 60% of itself, and typically moves a centre by 0.1 eV, or by 0.3 for an early metal's d and 0.7 for a metal's p."}, "notes": ["Our DFT code projects the states on free atoms' orbitals, made orthogonal by Löwdin's method, and our own script averages over energy, so counts and shares are approximate.", "A shell's centre is the mean energy of the middle 80% of its filled states, over all its element's atoms, and its marks are the means around their 10% and 90% points. Its count includes its share of the bonds, so a formally empty shell has one too.", "r²SCAN puts Gd's filled 4f states about 3 eV too high, and its empty ones too low.", "Energies are from the Fermi level, and states are counted down to −12 eV, or −17 for Gd 5d, Tl 6s and Tl 6p. A shell may have gaps between its marks, so its centre is a mean and needn't be a level. Weight in a distant band can pull a mark far out, and the centre too.", "Densities of states are of both spins, and are converged to about 5%, except beside narrow peaks and in dips. Those at the Fermi level are averaged over about 0.1 eV, so beside a steep edge they take in its tail.", "The rest of the states lies in shells that aren't named, such as most elements' outer s, or in no orbital, as between the atoms. Most metals' empty p shells aren't projected on, so their neighbours' counts and shares take in part of that weight.", "The d shell of Gd is wide enough to take in part of the neighbours' states, so its weight in the filled states and at the Fermi level can be too high.", "These states are calculated without spin–orbit coupling, which would split Gd 4f and Tl 6p.", "The remaining notes are on the crystal's structure and ground state.", "r²SCAN can choose the wrong magnetic order in a metal."], "values": {"filled_shells": {"Gd 5d": {"electrons_per_atom": 2.0, "centre_eV": -2.4, "lower_mark_eV": -6.5, "upper_mark_eV": -0.3}, "Gd 4f": {"electrons_per_atom": 7.1, "centre_eV": -5.68, "lower_mark_eV": -5.7, "upper_mark_eV": -5.6}, "Pd 4d": {"electrons_per_atom": 9.3, "centre_eV": -3.24, "lower_mark_eV": -3.9, "upper_mark_eV": -2.3}, "Tl 6s": {"electrons_per_atom": 1.3, "centre_eV": -7.0, "lower_mark_eV": -8.5, "upper_mark_eV": -2.6}, "Tl 6p": {"electrons_per_atom": 2.1, "centre_eV": -2.27, "lower_mark_eV": -5.2, "upper_mark_eV": -0.3}}, "states_at_the_fermi_level_per_eV_per_atom": 0.54, "mean_states_per_eV_per_atom_in_ranges_from_the_fermi_level": {"−1.5 to 0 eV": 0.51, "−0.3 to 0 eV": 0.55, "0 to 0.3 eV": 0.63, "0 to 1.5 eV": 1.53}, "shares_at_the_fermi_level_percent": {"Gd 5d": 41, "Tl 6p": 36, "Pd 4d": 9, "Gd 4f": 4, "Tl 6s": 2, "the rest": 9}, "states_at_the_fermi_level_per_eV_per_atom_of_its_element": {"Gd 5d": 0.67, "Gd 4f": 0.065, "Pd 4d": 0.14, "Tl 6s": 0.025, "Tl 6p": 0.58}}, "structure": {"cell": {"a": 7.795, "c": 3.869}, "sites": [["Gd", "3f", 0.4042, 0, 0], ["Pd", "1a", 0, 0, 0], ["Pd", "2d", "1/3", "2/3", 0.5], ["Tl", "3g", 0.7359, 0, 0.5]], "relaxed_in": "r²SCAN", "starting_structure": "a measured one from the Crystallography Open Database"}, "ground_state": {"method": "r²SCAN", "program": "our DFT code", "energy_above_hull_meV_per_atom": 0, "magnetic_order": "ferromagnetic"}, "notes_on_the_results": {"notes": ["Within 1.5 eV of the Fermi level the density of states, per eV and atom and averaged over about 0.1 eV, is highest (8.75) at +1.45 eV. Within 1.5 eV of the Fermi level it is lowest (0.37) at the lower end of that range."]}, "run_times": {"this_property": ["Our DFT code, r²SCAN single point with density of states (9 atoms, 324 k-points, 1,700-point k-mesh for the density of states, spin-polarised): 87 s on 16 vCPUs (AMD EPYC)."]}}